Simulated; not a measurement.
{"material": "amorphous SiO₂/largely crystalline HfO₂ with an oxide layer of Ti, at 10.9×10¹⁴ cations/cm²", "family": "thinner and thicker dipole layers between amorphous silica and largely crystalline hafnia", "design": {"dopant": "Ti", "codopant": null, "share": 50, "cations": 12}, "added_cations_1e14_per_cm2": {"Ti": 10.88}, "method": "Learned potentials made this structure. NEP89 quenched the two films, and PET-MAD relaxed them, and then, with every mass set to 25 u, melted the middle of the stack at 5000 K, held it at 3200 K for 4.5 ps, cooled it to 1400 K in 9 ps and then to 100 K, and relaxed it. r²SCAN at 500 eV (PAW, Γ point, dipole correction) then relaxed it for up to 12 steps, towards 0.12 eV/Å. Atoms tagged 0 stayed where the potentials put them, and those tagged 2 moved as one body. The undoped stacks' and crystalline oxides' values were calculated beforehand in the DFT code, with the same PAW files. A threshold shift is the vacuum step of a blank, which is the same stack with a layer of HfO₂, less this stack's. The blank's layer has as many cations as this one. What HSE06 adds to the blank is taken from a blank with eight. No cell was tested for whether bonds still join the silica to the hafnia.", "check_against_measurements": "At this dose the method failed its check. With La, Al and Y, mean shifts from the blank were 0.37 V off, where predicting no shift gives 0.29, though the three came out in the measured order. From the stack with no layer, which wasn't the check's zero, they were 0.20 V off. The measured values were interpolated or scaled from other doses, and the other elements and quantities are unchecked at this one. Measured with Ti alone, in other stacks: about +0.25 V for 1 nm of its oxide (Maeng et al., Applied Physics Letters 96, 082905, 2010).", "limits": "There is no silicon channel, gate metal or fixed charge, and the layer was put at the interface by hand. The potentials have no explicit long-range electrostatics. PET-MAD's energies favour large dipoles more than r²SCAN's do, so it probably exaggerates differences between layers. The slab's free faces can set its gap. The melt's height is fixed by an assumed volume for each oxide, which the added thickness mostly repeats.", "note": "This is one small glass. Its step scatters from glass to glass by 0.6 to 1.2 V, depending on the layer, so only the mean of many is a prediction. A state's shares are as the DFT code divides it among the atoms, and another division would give other shares.", "zero_of_the_shifts": "The blank only adds HfO₂ to HfO₂, which should shift nothing, yet its vacuum step lies 0.41 ± 0.05 V from that of the stack with no layer, for an unknown cause. So the zero of these shifts is unsure by about that much, and those from the blank were mostly more negative than the measured ones. This layer's mean shift is negative from the blank and positive from the stack with no layer, so the calculation doesn't show which way it moves a threshold.", "threshold_shift_of_all_cells_V": {"mean": -0.198, "standard_error": 0.073, "cells": 126, "mean_from_the_stack_with_no_layer": 0.211}, "r2SCAN": {"vacuum_step_hafnia_less_silica_eV": -1.438, "slab_gap_eV": 2.782, "highest_filled_state_shares": {"Si": 0.0, "O": 0.94, "Hf": 0.06, "Ti": 0.0}, "lowest_empty_state_shares": {"Si": 0.0, "O": 0.23, "Hf": 0.04, "Ti": 0.73}, "threshold_shift_V": 0.796, "largest_force_left_eV_per_angstrom": 0.086, "dopants": {"Ti": {"effective_coordination_number": 4.39, "oxygen_bond_angstrom": 1.869, "share_of_its_oxygens_on_Si": 0.24, "share_of_its_oxygens_on_Hf": 0.62}}, "Si_O_Si_bridges": 43, "oxygens_on_one_Si": 10, "O_O_bonds": 0}, "structure_from_the_learned_potentials": {"cell_angstrom": [10.5, 10.5, 31.0], "elements": "Si Si O O Si O Si O Si Si O O O O O O Si O O Si O O Si O O O O O Si O O O O Si O O Si Si O O Si O Si Si O O Si Si O O O O O O Si O O O O O O O Si O O Si O Si Si O O Si O O O O O O Hf O Hf O O O Hf O O O O O O O Hf O O Hf O O O Hf O Hf Hf Hf Hf O Hf O Hf Hf O Hf O O O O O Hf O O Hf Hf O O Hf Hf O O O O O O O O O Hf Hf O O O Hf O Hf Hf O Ti Ti O O Ti O O O O O O O Ti Ti O O O O O O Ti O O O Ti Ti Ti Ti Ti O O Ti O O O", "tags": "010100001110000111011110010011111110011000011100010101100011100111101110222111122111211111221222111121221221211221212112212121111211122211211112111111111111111111111111111111111111", "positions_angstrom": [[4.026, 0.804, 6.449], [5.943, 6.858, 13.669], [7.85, 9.579, 5.603], [7.986, 6.272, 10.186], [6.425, 9.243, 6.36], [7.815, 1.216, 8.817], [9.622, 6.257, 6.278], [5.628, 2.714, 9.096], [4.798, 8.125, 11.086], [2.811, 2.503, 11.1], [8.993, 7.807, 12.053], [0.784, 2.546, 5.758], [5.471, 4.987, 5.809], [0.204, 5.222, 5.578], [9.85, 6.064, 7.897], [5.907, 7.702, 9.994], [6.942, 2.136, 9.852], [1.875, 9.911, 9.845], [6.724, 6.075, 7.87], [6.549, 6.326, 9.451], [10.305, 4.273, 9.853], [3.57, 3.81, 10.526], [9.218, 3.837, 10.941], [9.876, 7.841, 5.931], [8.093, 5.905, 5.768], [4.839, 9.725, 11.155], [2.8, 4.302, 5.697], [1.184, 4.244, 7.771], [8.331, 6.376, 11.771], [7.821, 3.438, 10.24], [1.578, 6.236, 9.375], [2.195, 1.892, 9.721], [6.26, 3.067, 14.042], [4.693, 4.015, 9.392], [5.585, 5.182, 10.028], [3.598, 0.368, 7.982], [8.024, 10.09, 8.726], [2.035, 6.826, 10.79], [2.731, 5.914, 17.046], [4.524, 2.376, 6.293], [1.084, 0.961, 6.061], [5.212, 10.276, 5.976], [9.383, 9.387, 6.173], [8.801, 9.36, 11.64], [9.588, 2.529, 11.808], [3.913, 1.549, 11.802], [1.238, 4.073, 6.159], [2.177, 0.593, 8.771], [4.113, 4.438, 7.95], [0.789, 0.998, 16.555], [6.049, 7.687, 5.962], [3.419, 7.567, 10.508], [2.629, 0.649, 5.58], [8.066, 9.472, 10.208], [5.203, 0.598, 11.924], [6.734, 9.429, 7.963], [9.28, 9.691, 7.778], [1.032, 0.646, 7.649], [6.094, 9.681, 16.65], [1.664, 2.791, 12.196], [0.954, 7.927, 11.216], [10.432, 10.447, 5.48], [4.257, 4.004, 6.392], [6.462, 1.303, 11.158], [2.739, 0.689, 14.703], [1.163, 9.511, 11.236], [10.192, 10.142, 11.411], [0.467, 5.274, 8.791], [1.483, 10.387, 14.067], [8.008, 9.971, 12.906], [1.963, 9.879, 12.605], [6.55, 6.152, 6.276], [5.571, 9.779, 24.708], [8.037, 8.36, 23.366], [3.022, 9.903, 24.822], [0.956, 9.236, 15.151], [3.546, 4.107, 13.777], [0.353, 1.125, 22.878], [2.813, 4.058, 17.806], [0.045, 9.931, 24.865], [9.873, 1.356, 24.512], [9.252, 5.076, 12.011], [0.312, 8.25, 22.868], [3.619, 0.161, 17.214], [9.64, 4.694, 24.379], [0.386, 4.786, 22.724], [10.293, 6.481, 19.248], [7.617, 5.182, 18.997], [3.9, 2.689, 21.039], [1.37, 2.971, 21.171], [3.133, 6.56, 24.749], [8.061, 4.508, 23.195], [2.258, 1.297, 20.348], [0.637, 3.019, 24.658], [8.506, 6.386, 24.84], [6.793, 9.964, 23.139], [4.177, 0.571, 19.846], [10.408, 6.201, 16.122], [1.421, 6.706, 21.105], [3.929, 6.836, 18.498], [5.601, 1.304, 22.903], [5.941, 8.184, 20.577], [4.276, 8.242, 24.26], [1.966, 3.015, 23.133], [7.184, 7.954, 16.662], [2.789, 8.27, 22.846], [1.678, 9.966, 23.215], [4.556, 6.665, 20.434], [4.328, 1.056, 24.513], [0.891, 8.286, 19.94], [0.08, 8.739, 17.59], [9.698, 8.035, 24.417], [0.446, 6.446, 24.721], [5.44, 8.385, 22.54], [2.867, 4.808, 22.905], [5.503, 6.77, 17.23], [5.854, 1.746, 25.52], [4.475, 4.586, 20.78], [6.23, 3.564, 20.514], [8.724, 2.966, 25.221], [7.002, 6.334, 23.322], [10.408, 2.173, 17.993], [8.112, 0.876, 23.791], [6.545, 0.811, 18.899], [4.396, 4.943, 24.414], [0.59, 4.838, 20.597], [9.043, 5.218, 21.027], [4.86, 8.682, 18.915], [2.13, 2.168, 18.486], [3.552, 3.02, 24.583], [7.681, 1.035, 15.216], [0.077, 0.951, 19.675], [0.257, 0.972, 13.908], [5.625, 6.772, 24.696], [2.806, 1.152, 22.991], [1.76, 6.47, 23.151], [5.733, 1.56, 20.697], [6.828, 10.059, 21.072], [6.084, 4.299, 25.2], [5.398, 5.072, 22.638], [1.393, 7.415, 16.375], [9.028, 0.538, 17.762], [8.654, 0.201, 19.725], [6.914, 2.813, 24.281], [4.715, 4.738, 18.58], [8.595, 6.809, 19.794], [2.666, 1.355, 16.375], [8.083, 1.921, 20.695], [2.049, 5.716, 11.938], [7.652, 2.789, 15.314], [7.42, 7.943, 18.813], [6.262, 3.676, 16.459], [0.845, 4.203, 14.348], [2.238, 6.804, 14.641], [8.952, 3.225, 16.824], [0.906, 3.806, 17.005], [5.366, 5.728, 14.657], [6.536, 5.172, 17.458], [8.19, 3.835, 20.243], [9.424, 8.803, 20.221], [8.584, 9.094, 15.713], [9.866, 3.583, 19.407], [2.235, 7.946, 18.414], [4.927, 7.509, 12.589], [7.777, 6.016, 16.469], [4.97, 3.93, 14.865], [6.504, 8.073, 14.613], [1.753, 9.883, 20.975], [7.298, 6.914, 21.274], [10.108, 4.44, 15.825], [6.995, 10.044, 14.384], [2.213, 5.302, 13.673], [5.177, 10.309, 18.099], [10.016, 9.953, 16.475], [5.572, 0.223, 13.475], [2.517, 4.848, 19.684], [0.146, 2.66, 13.244], [7.097, 6.18, 12.774], [3.66, 2.979, 16.272], [9.097, 3.465, 14.384]]}, "structure_after_r2SCAN": {"cell_angstrom": [10.5, 10.5, 31.0], "elements": "Si Si O O Si O Si O Si Si O O O O O O Si O O Si O O Si O O O O O Si O O O O Si O O Si Si O O Si O Si Si O O Si Si O O O O O O Si O O O O O O O Si O O Si O Si Si O O Si O O O O O O Hf O Hf O O O Hf O O O O O O O Hf O O Hf O O O Hf O Hf Hf Hf Hf O Hf O Hf Hf O Hf O O O O O Hf O O Hf Hf O O Hf Hf O O O O O O O O O Hf Hf O O O Hf O Hf Hf O Ti Ti O O Ti O O O O O O O Ti Ti O O O O O O Ti O O O Ti Ti Ti Ti Ti O O Ti O O O", "tags": "010100001110000111011110010011111110011000011100010101100011100111101110222111122111211111221222111121221221211221212112212121111211122211211112111111111111111111111111111111111111", "positions_angstrom": [[4.026, 0.804, 6.449], [6.082, 7.025, 13.712], [7.85, 9.579, 5.603], [8.02, 6.282, 10.182], [6.425, 9.243, 6.36], [7.815, 1.216, 8.817], [9.622, 6.257, 6.278], [5.628, 2.714, 9.096], [4.856, 8.144, 11.112], [2.88, 2.512, 11.065], [9.08, 7.845, 12.015], [0.784, 2.546, 5.758], [5.471, 4.987, 5.809], [0.204, 5.222, 5.578], [9.85, 6.064, 7.897], [5.957, 7.715, 10.018], [6.966, 2.158, 9.836], [1.912, 9.872, 9.804], [6.724, 6.075, 7.87], [6.581, 6.338, 9.453], [10.34, 4.276, 9.868], [3.582, 3.834, 10.484], [9.253, 3.847, 10.956], [9.876, 7.841, 5.931], [8.093, 5.905, 5.768], [4.914, 9.742, 11.197], [2.8, 4.302, 5.697], [1.184, 4.244, 7.771], [8.391, 6.422, 11.758], [7.864, 3.44, 10.246], [1.545, 6.291, 9.372], [2.193, 1.875, 9.74], [6.584, 3.301, 13.996], [4.724, 4.034, 9.378], [5.62, 5.19, 10.029], [3.598, 0.368, 7.982], [8.024, 10.09, 8.726], [2.079, 6.842, 10.778], [3.081, 6.15, 17.024], [4.524, 2.376, 6.293], [1.084, 0.961, 6.061], [5.212, 10.276, 5.976], [9.383, 9.387, 6.173], [8.88, 9.4, 11.619], [9.678, 2.567, 11.842], [4.001, 1.582, 11.751], [1.238, 4.073, 6.159], [2.177, 0.593, 8.771], [4.113, 4.438, 7.95], [1.186, 1.164, 16.527], [6.049, 7.687, 5.962], [3.487, 7.557, 10.53], [2.629, 0.649, 5.58], [8.11, 9.488, 10.209], [5.282, 0.637, 11.919], [6.734, 9.429, 7.963], [9.28, 9.691, 7.778], [1.032, 0.646, 7.649], [6.403, 9.922, 16.573], [1.787, 2.818, 12.201], [1.064, 7.957, 11.314], [10.432, 10.447, 5.48], [4.257, 4.004, 6.392], [6.536, 1.324, 11.152], [2.995, 0.875, 14.58], [1.249, 9.541, 11.23], [10.278, 10.169, 11.402], [0.467, 5.274, 8.791], [1.729, 10.533, 14.009], [8.107, 10.052, 12.873], [2.108, 10.005, 12.532], [6.55, 6.152, 6.276], [6.108, 10.067, 24.634], [8.574, 8.648, 23.291], [3.558, 10.191, 24.747], [1.298, 9.369, 15.101], [3.889, 4.264, 13.618], [0.894, 1.421, 22.808], [3.215, 4.282, 17.747], [0.581, 10.218, 24.79], [10.41, 1.644, 24.437], [9.281, 5.102, 12.006], [0.836, 8.525, 22.787], [3.98, 0.432, 17.13], [10.177, 4.982, 24.304], [0.896, 5.104, 22.642], [10.748, 6.747, 19.223], [8.061, 5.476, 18.862], [4.372, 2.969, 21.014], [1.85, 3.261, 21.11], [3.669, 6.848, 24.674], [8.598, 4.796, 23.12], [2.688, 1.574, 20.289], [1.173, 3.307, 24.583], [9.043, 6.674, 24.765], [7.329, 10.252, 23.064], [4.602, 0.892, 19.765], [10.71, 6.337, 16.124], [1.939, 6.994, 21.031], [4.25, 7.085, 18.501], [6.138, 1.592, 22.828], [6.39, 8.446, 20.493], [4.813, 8.53, 24.185], [2.503, 3.303, 23.058], [7.498, 8.187, 16.6], [3.326, 8.557, 22.771], [2.214, 10.254, 23.14], [5.048, 6.903, 20.38], [4.865, 1.344, 24.438], [1.329, 8.558, 19.921], [0.356, 8.891, 17.461], [10.235, 8.323, 24.342], [0.983, 6.734, 24.646], [5.97, 8.659, 22.47], [3.403, 5.095, 22.83], [5.846, 7.044, 17.274], [6.39, 2.034, 25.445], [4.96, 4.84, 20.719], [6.694, 3.838, 20.389], [9.26, 3.254, 25.146], [7.539, 6.622, 23.247], [10.82, 2.369, 17.936], [8.648, 1.164, 23.716], [6.944, 1.04, 18.812], [4.932, 5.231, 24.339], [1.052, 5.12, 20.537], [9.473, 5.448, 20.924], [5.21, 8.965, 18.91], [2.536, 2.423, 18.442], [4.089, 3.308, 24.508], [7.9, 1.234, 15.162], [0.489, 1.164, 19.616], [0.434, 1.047, 13.953], [6.161, 7.06, 24.621], [3.343, 1.439, 22.916], [2.296, 6.758, 23.076], [6.202, 1.841, 20.609], [7.301, 10.332, 20.997], [6.621, 4.587, 25.125], [5.942, 5.336, 22.565], [1.698, 7.563, 16.309], [9.423, 0.75, 17.683], [9.056, 0.42, 19.634], [7.45, 3.101, 24.206], [5.111, 4.957, 18.501], [9.034, 7.105, 19.716], [3.005, 1.569, 16.244], [8.52, 2.189, 20.541], [2.102, 5.69, 11.885], [7.929, 2.983, 15.292], [7.832, 8.235, 18.735], [6.602, 3.868, 16.431], [1.151, 4.243, 14.306], [2.481, 6.881, 14.568], [9.326, 3.403, 16.805], [1.32, 3.973, 16.913], [5.543, 5.929, 14.768], [6.861, 5.405, 17.385], [8.658, 4.104, 20.065], [9.852, 9.036, 20.16], [8.866, 9.321, 15.625], [10.378, 3.853, 19.314], [2.59, 8.24, 18.347], [5.001, 7.573, 12.636], [8.036, 6.261, 16.327], [5.24, 4.11, 14.793], [6.675, 8.266, 14.599], [2.231, 10.152, 20.926], [7.795, 7.208, 21.195], [10.461, 4.581, 15.791], [7.139, 10.243, 14.37], [2.459, 5.373, 13.608], [5.528, 10.572, 18.052], [10.334, 10.133, 16.369], [5.685, 0.373, 13.485], [2.966, 5.151, 19.607], [0.292, 2.732, 13.239], [7.185, 6.292, 12.803], [4.0, 3.207, 16.166], [9.376, 3.642, 14.368]]}, "run_times": ["melt and quench of 2 cells with the learned potential PET-MAD, 64 runs (180 atoms): 2,387 to 5,662 s each on 4 vCPUs (AMD EPYC, Intel Xeon).", "r²SCAN relaxation, 128 runs (180 atoms): 97 to 650 s each on 16 vCPUs (AMD EPYC, Intel Xeon).", "HSE06 single point, 4 runs (180 atoms): 464 to 600 s each on 16 vCPUs (AMD EPYC)."]}